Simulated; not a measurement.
{"material": "amorphous SiO₂/largely crystalline HfO₂ with an oxide layer of 75% Zr and 25% Sr", "family": "dipole layers between amorphous silica and largely crystalline hafnia", "design": {"dopant": "Sr", "codopant": "Zr", "share": 75}, "added_cations_1e14_per_cm2": {"Sr": 1.81, "Zr": 5.44}, "method": "Learned potentials made this structure. NEP89 quenched the two films, and PET-MAD relaxed them, and then, with every mass set to 25 u, melted the middle of the stack at 5000 K, held it at 3200 K for 4.5 ps, cooled it to 1400 K in 9 ps and then to 100 K, and relaxed it. r²SCAN at 500 eV (PAW, Γ point, dipole correction) then relaxed it for up to 12 steps, towards 0.12 eV/Å. Atoms tagged 0 stayed where the potentials put them, and those tagged 2 moved as one body. The undoped stacks' and crystalline oxides' values were calculated beforehand in the DFT code, with the same PAW files. A threshold shift is the vacuum step of a blank, which is the same stack with a layer of HfO₂, less this stack's.", "check_against_measurements": "This method missed its check: for six elements, differences between mean shifts were 0.32 V off, where 0.25 was allowed and predicting no change gives 0.44. That supports a large change's direction, and not its size. The other quantities are unchecked. Measured with Sr alone, in other stacks: the most negative of five caps of unknown dose (Kirsch et al., Applied Physics Letters, 2008), whose shifts were 0.25 to 0.6 V in size (Sivasubramani et al., VLSI Symposium 2007). No measured shift was compared for Zr.", "limits": "There is no silicon channel, gate metal or fixed charge, and the layer was put at the interface by hand. The potentials have no explicit long-range electrostatics. PET-MAD's energies favour large dipoles more than r²SCAN's do, so it probably exaggerates differences between layers. The slab's free faces can set its gap. The melt's height is fixed by an assumed volume for each oxide, which the added thickness mostly repeats.", "note": "This is one small glass. Its step scatters from glass to glass by 0.6 to 1.2 V, depending on the layer, so only the mean of many is a prediction. A state's shares are as the DFT code divides it among the atoms, and another division would give other shares.", "zero_of_the_shifts": "The blank only adds HfO₂ to HfO₂, which should shift nothing, yet its vacuum step lies 0.26 ± 0.05 V from that of the stack with no layer, for an unknown cause. So the zero of these shifts is unsure by about that much, and those from the blank were mostly more negative than the measured ones.", "threshold_shift_of_all_cells_V": {"mean": -0.429, "standard_error": 0.064, "cells": 127, "mean_from_the_stack_with_no_layer": -0.161}, "r2SCAN": {"vacuum_step_hafnia_less_silica_eV": -2.379, "slab_gap_eV": 3.831, "highest_filled_state_shares": {"Si": 0.03, "O": 0.95, "Hf": 0.0, "Zr": 0.02, "Sr": 0.0}, "lowest_empty_state_shares": {"Si": 0.01, "O": 0.37, "Hf": 0.13, "Zr": 0.48, "Sr": 0.01}, "threshold_shift_V": -0.023, "largest_force_left_eV_per_angstrom": 0.076, "dopants": {"Sr": {"effective_coordination_number": 5.46, "oxygen_bond_angstrom": 2.57, "share_of_its_oxygens_on_Si": 0.54, "share_of_its_oxygens_on_Hf": 0.38}, "Zr": {"effective_coordination_number": 4.7, "oxygen_bond_angstrom": 2.051, "share_of_its_oxygens_on_Si": 0.5, "share_of_its_oxygens_on_Hf": 0.42}}, "Si_O_Si_bridges": 42, "oxygens_on_one_Si": 12, "O_O_bonds": 0}, "structure_from_the_learned_potentials": {"cell_angstrom": [10.5, 10.5, 29.0], "elements": "Si O O O O O Si Si Si O O Si O O O O Si O Si O O Si Si O O O Si O O Si O O Si Si O Si O Si O O Si Si Si O O O O O Si O O O O O O O O O Si O O O Si O Si O Si O O O Si O Hf Hf Hf O O O O O O O O O O O O Hf Hf Hf O O Hf Hf Hf O Hf Hf O Hf Hf O O O O O Hf O O O Hf Hf O Hf O O O Hf O Hf O O O O O O O O Hf O O O O O O Hf Hf Hf O Hf O O O O O Zr O O Zr O O Zr O O Sr O Zr O O Sr O O O O Zr Zr", "tags": "1110001011101001010110000001010001111000110010010101001010110110100101012222112221122111111211222121212111221111211122122111122222122121222111221111111111111111111111", "positions_angstrom": [[0.444, 7.233, 12.224], [9.051, 5.075, 9.716], [4.087, 0.257, 9.313], [1.648, 9.165, 5.502], [3.771, 7.743, 5.124], [7.476, 1.032, 5.765], [9.207, 3.962, 10.91], [8.667, 5.42, 8.178], [5.566, 6.886, 13.823], [8.22, 4.306, 12.154], [5.368, 3.524, 11.988], [5.131, 8.196, 5.911], [5.261, 8.507, 13.753], [7.151, 5.95, 8.058], [3.136, 3.356, 7.067], [1.255, 9.68, 15.158], [9.757, 3.975, 6.156], [9.479, 6.887, 12.928], [4.71, 3.02, 7.039], [6.29, 1.228, 10.397], [1.722, 4.485, 9.105], [0.182, 9.459, 6.118], [2.316, 7.725, 5.82], [6.136, 0.165, 7.787], [9.752, 8.157, 5.781], [8.655, 4.036, 7.344], [6.038, 0.501, 6.228], [0.934, 6.362, 10.952], [9.465, 2.635, 5.351], [1.516, 4.876, 10.647], [4.958, 1.707, 6.101], [1.26, 6.576, 5.401], [10.224, 6.617, 5.966], [3.727, 9.533, 10.309], [7.885, 1.88, 18.127], [3.073, 2.885, 14.233], [6.155, 4.535, 19.94], [5.891, 5.716, 7.069], [1.317, 1.88, 8.369], [0.708, 3.971, 6.873], [5.47, 1.124, 9.028], [4.282, 4.666, 12.174], [0.189, 0.71, 8.528], [9.818, 6.382, 7.537], [0.629, 7.566, 18.132], [0.458, 9.828, 7.694], [9.933, 0.17, 5.402], [6.496, 0.289, 13.163], [9.016, 1.282, 6.118], [9.857, 4.304, 16.492], [6.062, 6.858, 5.895], [7.335, 8.464, 12.175], [9.345, 1.273, 7.739], [4.539, 5.926, 7.961], [3.586, 8.003, 9.705], [2.402, 7.455, 7.43], [0.174, 8.715, 11.692], [9.585, 5.311, 5.228], [0.773, 10.172, 11.335], [0.342, 3.922, 11.281], [4.741, 8.423, 7.482], [2.936, 1.407, 13.62], [6.029, 9.39, 12.521], [5.104, 2.772, 8.584], [8.261, 7.877, 13.395], [5.697, 9.625, 5.405], [1.774, 3.389, 7.938], [3.081, 4.81, 11.11], [5.662, 4.224, 6.47], [3.306, 4.35, 13.498], [3.788, 7.325, 8.237], [4.926, 9.424, 11.386], [4.399, 4.449, 23.436], [7.899, 9.702, 23.454], [6.148, 1.785, 22.339], [7.899, 0.67, 22.062], [2.572, 7.236, 20.021], [4.456, 2.807, 15.1], [6.15, 8.407, 23.823], [4.4, 3.196, 21.851], [7.902, 8.451, 21.869], [1.548, 6.994, 13.391], [9.783, 6.965, 16.05], [6.146, 5.596, 23.869], [6.145, 0.35, 23.875], [6.323, 5.004, 16.839], [6.104, 1.954, 20.134], [10.5, 8.788, 16.442], [4.472, 8.754, 19.637], [6.364, 6.028, 18.6], [6.389, 9.743, 19.388], [4.399, 0.669, 22.054], [9.744, 5.938, 17.799], [2.598, 6.391, 18.167], [4.398, 9.703, 23.451], [0.898, 0.67, 22.055], [0.898, 4.45, 23.442], [7.855, 3.197, 19.766], [4.401, 8.448, 21.868], [6.116, 0.811, 18.14], [7.897, 4.449, 23.44], [2.439, 1.554, 16.55], [2.648, 0.353, 23.872], [4.268, 10.302, 18.035], [8.976, 9.949, 17.042], [2.424, 7.432, 16.376], [2.65, 7.039, 22.348], [9.645, 3.157, 23.815], [7.766, 2.279, 13.906], [9.811, 1.4, 15.448], [4.506, 3.309, 19.81], [0.846, 8.7, 19.805], [9.652, 8.409, 23.825], [8.019, 8.463, 19.802], [3.919, 4.797, 18.539], [4.91, 2.478, 17.922], [7.899, 5.924, 22.056], [9.648, 1.788, 22.343], [7.919, 7.267, 18.184], [9.65, 7.04, 22.35], [2.65, 5.598, 23.869], [0.689, 2.124, 18.297], [9.392, 1.98, 20.211], [9.688, 7.289, 20.248], [2.94, 2.034, 20.008], [2.65, 3.157, 23.807], [0.894, 3.197, 21.857], [9.65, 0.352, 23.876], [2.649, 1.786, 22.338], [7.898, 3.197, 21.854], [4.669, 6.296, 15.027], [9.648, 5.597, 23.869], [0.9, 5.922, 22.055], [2.72, 4.792, 16.282], [0.899, 8.448, 21.868], [9.655, 0.846, 18.47], [0.899, 9.704, 23.45], [6.149, 7.04, 22.348], [6.147, 3.155, 23.808], [2.469, 0.826, 18.445], [6.2, 7.351, 20.252], [1.068, 5.026, 18.253], [4.4, 5.922, 22.051], [2.649, 8.41, 23.822], [6.41, 0.465, 16.186], [7.985, 0.57, 14.927], [8.671, 9.12, 14.359], [0.884, 10.058, 18.082], [0.966, 0.987, 14.415], [1.5, 3.125, 14.734], [0.03, 0.292, 10.054], [1.067, 3.421, 16.829], [8.378, 4.846, 18.82], [2.649, 9.746, 19.897], [8.555, 4.612, 14.473], [0.395, 0.617, 12.582], [2.656, 6.278, 14.863], [7.183, 6.759, 14.081], [2.356, 9.938, 11.071], [4.142, 10.495, 15.316], [9.544, 9.834, 19.832], [8.626, 2.49, 10.601], [4.998, 6.112, 12.502], [4.597, 7.314, 18.242], [7.071, 2.367, 11.915], [4.665, 4.036, 16.642]]}, "structure_after_r2SCAN": {"cell_angstrom": [10.5, 10.5, 29.0], "elements": "Si O O O O O Si Si Si O O Si O O O O Si O Si O O Si Si O O O Si O O Si O O Si Si O Si O Si O O Si Si Si O O O O O Si O O O O O O O O O Si O O O Si O Si O Si O O O Si O Hf Hf Hf O O O O O O O O O O O O Hf Hf Hf O O Hf Hf Hf O Hf Hf O Hf Hf O O O O O Hf O O O Hf Hf O Hf O O O Hf O Hf O O O O O O O O Hf O O O O O O Hf Hf Hf O Hf O O O O O Zr O O Zr O O Zr O O Sr O Zr O O Sr O O O O Zr Zr", "tags": "1110001011101001010110000001010001111000110010010101001010110110100101012222112221122111111211222121212111221111211122122111122222122121222111221111111111111111111111", "positions_angstrom": [[0.59, 7.195, 12.218], [9.069, 5.064, 9.717], [4.091, 0.305, 9.29], [1.648, 9.165, 5.502], [3.771, 7.743, 5.124], [7.476, 1.032, 5.765], [9.263, 3.964, 10.914], [8.667, 5.42, 8.178], [5.658, 6.928, 13.67], [8.257, 4.263, 12.155], [5.479, 3.455, 11.983], [5.131, 8.196, 5.911], [5.421, 8.545, 13.536], [7.151, 5.95, 8.058], [3.136, 3.356, 7.067], [1.403, 9.427, 15.074], [9.757, 3.975, 6.156], [9.597, 6.839, 12.85], [4.71, 3.02, 7.039], [6.365, 1.246, 10.346], [1.759, 4.468, 9.116], [0.182, 9.459, 6.118], [2.316, 7.725, 5.82], [6.136, 0.165, 7.787], [9.752, 8.157, 5.781], [8.655, 4.036, 7.344], [6.038, 0.501, 6.228], [1.088, 6.367, 10.927], [9.465, 2.635, 5.351], [1.594, 4.851, 10.656], [4.958, 1.707, 6.101], [1.26, 6.576, 5.401], [10.224, 6.617, 5.966], [3.788, 9.548, 10.262], [8.102, 1.526, 18.12], [3.262, 2.763, 14.144], [6.324, 4.148, 19.898], [5.891, 5.716, 7.069], [1.317, 1.88, 8.369], [0.708, 3.971, 6.873], [5.49, 1.142, 9.011], [4.406, 4.61, 12.133], [0.189, 0.71, 8.528], [9.818, 6.382, 7.537], [0.795, 7.216, 18.186], [0.458, 9.828, 7.694], [9.933, 0.17, 5.402], [6.644, 0.292, 13.01], [9.016, 1.282, 6.118], [9.974, 4.061, 16.444], [6.062, 6.858, 5.895], [7.507, 8.464, 11.976], [9.345, 1.273, 7.739], [4.539, 5.926, 7.961], [3.577, 8.017, 9.694], [2.402, 7.455, 7.43], [0.341, 8.694, 11.734], [9.585, 5.311, 5.228], [0.884, 10.167, 11.347], [0.389, 3.962, 11.321], [4.741, 8.423, 7.482], [3.116, 1.3, 13.499], [6.211, 9.408, 12.314], [5.104, 2.772, 8.584], [8.373, 7.856, 13.229], [5.697, 9.625, 5.405], [1.774, 3.389, 7.938], [3.148, 4.709, 11.136], [5.662, 4.224, 6.47], [3.51, 4.284, 13.522], [3.788, 7.325, 8.237], [5.103, 9.406, 11.19], [4.592, 4.07, 23.422], [8.092, 9.323, 23.441], [6.342, 1.406, 22.326], [8.092, 0.291, 22.048], [2.73, 6.851, 20.034], [4.628, 2.615, 15.033], [6.343, 8.028, 23.81], [4.593, 2.817, 21.838], [8.095, 8.072, 21.855], [1.662, 6.869, 13.404], [9.946, 6.71, 16.05], [6.34, 5.218, 23.855], [6.338, -0.028, 23.862], [6.365, 4.73, 16.795], [6.31, 1.575, 20.112], [10.842, 8.455, 16.451], [4.698, 8.383, 19.584], [6.575, 5.663, 18.597], [6.607, 9.37, 19.334], [4.592, 0.29, 22.04], [9.891, 5.647, 17.787], [2.733, 6.037, 18.155], [4.591, 9.325, 23.438], [1.091, 0.291, 22.041], [1.092, 4.072, 23.428], [8.047, 2.822, 19.75], [4.594, 8.07, 21.854], [6.33, 0.453, 18.097], [8.09, 4.07, 23.426], [2.656, 1.23, 16.448], [2.842, -0.026, 23.858], [4.506, 9.924, 17.96], [9.301, 9.652, 16.967], [2.448, 7.189, 16.409], [2.843, 6.66, 22.335], [9.838, 2.778, 23.801], [7.983, 2.182, 13.922], [10.116, 1.288, 15.526], [4.676, 2.919, 19.811], [1.082, 8.363, 19.814], [9.845, 8.031, 23.811], [8.237, 8.114, 19.798], [3.983, 4.372, 18.591], [5.058, 2.075, 17.918], [8.092, 5.546, 22.042], [9.841, 1.409, 22.33], [8.104, 6.928, 18.169], [9.843, 6.662, 22.336], [2.844, 5.219, 23.856], [0.923, 1.797, 18.227], [9.604, 1.626, 20.19], [9.863, 6.916, 20.244], [3.133, 1.624, 19.997], [2.843, 2.779, 23.793], [1.087, 2.818, 21.844], [9.843, -0.026, 23.862], [2.842, 1.408, 22.324], [8.091, 2.819, 21.841], [4.753, 6.47, 14.917], [9.842, 5.219, 23.856], [1.093, 5.543, 22.042], [2.929, 4.601, 16.28], [1.092, 8.069, 21.854], [9.899, 0.514, 18.422], [1.092, 9.325, 23.437], [6.342, 6.661, 22.334], [6.34, 2.776, 23.795], [2.731, 0.486, 18.354], [6.397, 6.982, 20.23], [1.201, 4.685, 18.203], [4.593, 5.544, 22.037], [2.842, 8.031, 23.808], [6.687, 0.267, 16.132], [8.284, 0.488, 14.895], [8.775, 9.088, 14.19], [1.155, 9.722, 18.082], [1.229, 0.78, 14.437], [1.72, 2.968, 14.712], [0.118, 0.258, 10.064], [1.162, 3.14, 16.758], [8.519, 4.493, 18.778], [2.901, 9.375, 19.845], [8.628, 4.608, 14.467], [0.511, 0.582, 12.624], [2.803, 6.116, 14.836], [7.274, 6.776, 13.927], [2.477, 9.967, 11.117], [4.509, 10.434, 15.1], [9.759, 9.471, 19.773], [8.754, 2.457, 10.616], [5.101, 6.074, 12.4], [4.75, 6.911, 18.239], [7.189, 2.288, 11.903], [4.759, 3.673, 16.7]]}, "run_times": ["melt and quench of 2 cells with the learned potential PET-MAD, 64 runs (166 atoms): 2,000 to 5,212 s each on 4 vCPUs (AMD EPYC, Intel Xeon).", "r²SCAN relaxation, 128 runs (166 atoms): 101 to 847 s each on 16 vCPUs (AMD EPYC, Intel Xeon).", "HSE06 single point, 4 runs (166 atoms): 490 to 643 s each on 16 vCPUs (AMD EPYC)."]}